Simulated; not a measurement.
{"material": "amorphous Al₂Hf₂O₇ on GaSb", "family": "amorphous insulators on silicon, germanium and other cubic channels", "design": {"channel": "GaSb", "host": "Hf", "guest": "Al", "share": 0.5, "nitrogen": 0}, "what": "one periodic stack of amorphous Al₂Hf₂O₇ and GaSb(001), with two interfaces", "formula": "Al30Ga48Hf30O117Sb40", "method": "A stack is periodic, with two abrupt interfaces on GaSb(001), and has no native oxide, interlayer, hydrogen or fixed charge. Both of the channel's faces end in Ga. The insulator has just enough extra anions to take the electrons of the faces' cut bonds. The insulator was melted and quenched between the faces by the learned potential PET-MAD, with every mass set to 25 u, under restraints that keep the channel whole, its back bonds free of anions, the anions apart and the film unpolarised. Then r²SCAN relaxed it for up to about eight steps at one k-point, with the channel's inner planes held, and lined up the two sides by the potentials at their atoms. The insulator's edges are medians over 6 cells of the glass alone, which PET-MAD quenched and r²SCAN relaxed. They are from PBE0 with 1/ε∞ of exact exchange, in one snapshot of PET-MAD's zero-point and 300 K vibrations. The channel's edges are HSE06's at r²SCAN's lattice, with the valence edge raised as spin–orbit coupling raises r²SCAN's. The code is our DFT code, but for the channel's lattice and spin–orbit shift and the glass's ε∞, which are VASP's.", "check_against_measurements": {"summary": "This method failed its check, against internal photoemission from one group on 12 channels and photoemission from seven groups on silicon. Between channels, a change in the insulator's conduction edge over the channel's valence edge was 0.68 eV off (root mean square), where 0.5 was allowed and predicting no change gives 0.70. A change of insulator was 0.69 eV off for electrons, against 0.64, and 0.87 for holes, against 0.92. Without silica, both were about twice as far off as predicting no change. Against internal photoemission, the conduction edges of insulators other than silica lay 0.5 eV too low on silicon, on average, and 0.5 eV too high on germanium. Barriers for holes were 0.7 eV too high on average, and Al₂O₃'s and HfO₂'s on silicon 0.9 to 2.3 eV too high. Nine of the alloy channels weren't compared, SiGe among them. The channel's gap, which the barrier for electrons subtracts, is unchecked, as are the density, the permittivity and the bonds.", "properties": {}}, "caveats": ["The potential feels no long-range field, and it sets where the ions near the interface end up, and so the interface's dipole. Melting eight pairs again in r²SCAN moved their mean barriers by up to 0.7 eV, and the standard errors leave that out.", "A stack has a gap if r²SCAN gives it over 0.3 eV at its one k-point. The others are averaged in, and the mean is unsound if they are the majority.", "By our own rule, a cell is partly crystallised if its cations' strongest Bragg peak is over half a perfect crystal's. Glassy ones have 0.15 to 0.4 of it, and some lie between.", "The hybrid's gaps of these glasses can miss those of real films by about 2 eV either way. Silica's is 9.9 eV against a measured 8.9 (Afanas'ev and Stesmans, 2000)."], "against_photoemission": "This very pair wasn't compared. In the check's Al₂O₃ on GaSb, the insulator's conduction edge over the channel's valence edge is within 0.1 eV of one group's measured value, and the barrier for holes is 1.14 eV above what follows from that group's gap of the insulator. This design may miss by another amount.", "this_stack": {"electron_barrier_ev": 2.381, "hole_barrier_ev": 3.745, "r2scan_gap_at_one_k_point_ev": 1.093}, "mean_of_all_stacks": {"electron_barrier_ev": 2.599, "hole_barrier_ev": 3.527, "percent_with_a_gap": 90.0}, "partly_crystallised": false, "strongest_bragg_peak_of_the_cations": 0.16, "mean_atom_of_the_channel_faces": {"bonds_to_insulator_anions": 2.0, "bonds_to_insulator_cations": 0.062, "bonds_along_the_face": 0.0, "share_with_under_four_bonds": 0.062}, "largest_force_left_ev_angstrom": 0.044, "quench_ps": 13.8, "structure_from_learned_potential": {"lattice_angstrom": [[12.272, 0.0, 0.0], [0.0, 12.272, 0.0], [0.0, 0.0, 32.281]], "sites_fractional": [["Ga", 0.0297, 0.0738, 0.481], ["Ga", 0.2752, 0.2399, 0.4784], ["Ga", 0.0666, 0.4856, 0.4793], ["Ga", 0.2738, 0.7848, 0.473], ["Ga", 0.5041, 0.9787, 0.4721], ["Ga", 0.7006, 0.2556, 0.4825], ["Ga", 0.5047, 0.5169, 0.4683], ["Ga", 0.7267, 0.6874, 0.4772], ["Sb", 0.1554, 0.3646, 0.4243], ["Sb", 0.3899, 0.1198, 0.4276], ["Sb", 0.1152, 0.8925, 0.4354], ["Sb", 0.3714, 0.6374, 0.4253], ["Sb", 0.6237, 0.3832, 0.4241], ["Sb", 0.8683, 0.1445, 0.4314], ["Sb", 0.6453, 0.8602, 0.4307], ["Sb", 0.8896, 0.6004, 0.4331], ["Ga", 0.0021, 0.2514, 0.3813], ["Ga", 0.248, 0.9993, 0.3825], ["Ga", 0.9954, 0.7488, 0.3855], ["Ga", 0.2549, 0.5062, 0.3783], ["Ga", 0.501, 0.2503, 0.3792], ["Ga", 0.7587, 0.0025, 0.3828], ["Ga", 0.5064, 0.7564, 0.3804], ["Ga", 0.7604, 0.5051, 0.3797], ["Sb", 0.125, 0.125, 0.3326], ["Sb", 0.375, 0.375, 0.3326], ["Sb", 0.125, 0.625, 0.3326], ["Sb", 0.375, 0.875, 0.3326], ["Sb", 0.625, 0.125, 0.3326], ["Sb", 0.875, 0.375, 0.3326], ["Sb", 0.625, 0.625, 0.3326], ["Sb", 0.875, 0.875, 0.3326], ["Ga", 0.0, 0.0, 0.2851], ["Ga", 0.25, 0.25, 0.2851], ["Ga", 0.0, 0.5, 0.2851], ["Ga", 0.25, 0.75, 0.2851], ["Ga", 0.5, 0.0, 0.2851], ["Ga", 0.75, 0.25, 0.2851], ["Ga", 0.5, 0.5, 0.2851], ["Ga", 0.75, 0.75, 0.2851], ["Sb", 0.125, 0.375, 0.2376], ["Sb", 0.375, 0.125, 0.2376], ["Sb", 0.125, 0.875, 0.2376], ["Sb", 0.375, 0.625, 0.2376], ["Sb", 0.625, 0.375, 0.2376], ["Sb", 0.875, 0.125, 0.2376], ["Sb", 0.625, 0.875, 0.2376], ["Sb", 0.875, 0.625, 0.2376], ["Ga", 0.0, 0.25, 0.1901], ["Ga", 0.25, 0.0, 0.1901], ["Ga", 0.0, 0.75, 0.1901], ["Ga", 0.25, 0.5, 0.1901], ["Ga", 0.5, 0.25, 0.1901], ["Ga", 0.75, 0.0, 0.1901], ["Ga", 0.5, 0.75, 0.1901], ["Ga", 0.75, 0.5, 0.1901], ["Sb", 0.125, 0.125, 0.1426], ["Sb", 0.375, 0.375, 0.1426], ["Sb", 0.125, 0.625, 0.1426], ["Sb", 0.375, 0.875, 0.1426], ["Sb", 0.625, 0.125, 0.1426], ["Sb", 0.875, 0.375, 0.1426], ["Sb", 0.625, 0.625, 0.1426], ["Sb", 0.875, 0.875, 0.1426], ["Ga", 0.0011, 0.0006, 0.0934], ["Ga", 0.2611, 0.2454, 0.0926], ["Ga", 0.0012, 0.5039, 0.0944], ["Ga", 0.2421, 0.7555, 0.0956], ["Ga", 0.4892, 0.0128, 0.095], ["Ga", 0.7546, 0.2458, 0.0953], ["Ga", 0.5059, 0.4963, 0.0956], ["Ga", 0.7427, 0.7536, 0.0943], ["Sb", 0.1362, 0.3831, 0.0474], ["Sb", 0.3738, 0.12, 0.0397], ["Sb", 0.1155, 0.8689, 0.0436], ["Sb", 0.3864, 0.6405, 0.0539], ["Sb", 0.6302, 0.3705, 0.047], ["Sb", 0.8692, 0.118, 0.0475], ["Sb", 0.6052, 0.8795, 0.0476], ["Sb", 0.8722, 0.6325, 0.0473], ["Ga", 0.9832, 0.2695, 0.0101], ["Ga", 0.2215, 0.9867, 0.9888], ["Ga", 0.9457, 0.7868, 0.995], ["Ga", 0.2676, 0.5211, 0.0076], ["Ga", 0.5431, 0.2192, 0.9966], ["Ga", 0.7217, 0.9887, 0.9958], ["Ga", 0.4502, 0.7931, 0.998], ["Ga", 0.7816, 0.4769, 0.0046], ["O", 0.5429, 0.2867, 0.9438], ["O", 0.9929, 0.4264, 0.8046], ["O", 0.3197, 0.657, 0.7706], ["O", 0.4463, 0.4699, 0.5186], ["Al", 0.3351, 0.6931, 0.6245], ["O", 0.359, 0.8307, 0.6103], ["O", 0.545, 0.3397, 0.8671], ["O", 0.9096, 0.0849, 0.7363], ["O", 0.4975, 0.7508, 0.5497], ["O", 0.4738, 0.0097, 0.6616], ["O", 0.9769, 0.2799, 0.5821], ["O", 0.8488, 0.9025, 0.9828], ["O", 0.7971, 0.4899, 0.7483], ["Al", 0.1529, 0.9156, 0.7067], ["O", 0.9124, 0.67, 0.8533], ["Hf", 0.8632, 0.1569, 0.5755], ["Hf", 0.6278, 0.427, 0.9136], ["O", 0.859, 0.2719, 0.7865], ["Al", 0.7238, 0.1585, 0.9302], ["Hf", 0.7645, 0.1685, 0.7518], ["Al", 0.1138, 0.2946, 0.6249], ["O", 0.4279, 0.8619, 0.7896], ["O", 0.6057, 0.8978, 0.7075], ["Al", 0.2909, 0.4254, 0.6966], ["Hf", 0.2769, 0.616, 0.8368], ["Al", 0.6226, 0.007, 0.6682], ["Hf", 0.4522, 0.9255, 0.7296], ["Hf", 0.0275, 0.5475, 0.8429], ["O", 0.683, 0.4068, 0.6603], ["Hf", 0.1411, 0.6735, 0.5538], ["Hf", 0.1064, 0.7741, 0.7841], ["Al", 0.2957, 0.0705, 0.9028], ["Hf", 0.0058, 0.2632, 0.8177], ["O", 0.4659, 0.0715, 0.7457], ["O", 0.3266, 0.8459, 0.972], ["O", 0.7496, 0.5131, 0.9486], ["Hf", 0.843, 0.6464, 0.574], ["Hf", 0.6469, 0.0153, 0.8475], ["Hf", 0.7158, 0.234, 0.6586], ["Hf", 0.3135, 0.973, 0.6391], ["Hf", 0.4997, 0.6176, 0.6835], ["Al", 0.9768, 0.9927, 0.7765], ["O", 0.9834, 0.8965, 0.6916], ["O", 0.8299, 0.283, 0.7048], ["Hf", 0.5296, 0.5937, 0.5575], ["Al", 0.4789, 0.3885, 0.8228], ["Al", 0.448, 0.7198, 0.7812], ["O", 0.3467, 0.4554, 0.8214], ["O", 0.9405, 0.9849, 0.6191], ["O", 0.348, 0.6905, 0.6793], ["O", 0.0534, 0.3846, 0.524], ["O", 0.3432, 0.2625, 0.5296], ["O", 0.5884, 0.4731, 0.8029], ["O", 0.3266, 0.9275, 0.8858], ["O", 0.9676, 0.25, 0.8769], ["O", 0.0073, 0.8713, 0.8233], ["Al", 0.4158, 0.6204, 0.9301], ["O", 0.7563, 0.021, 0.5718], ["Hf", 0.0145, 0.0942, 0.9235], ["O", 0.4168, 0.27, 0.7999], ["Hf", 0.8422, 0.789, 0.815], ["Hf", 0.7736, 0.5699, 0.6891], ["O", 0.0158, 0.6952, 0.6535], ["Al", 0.2588, 0.6657, 0.7208], ["O", 0.014, 0.2449, 0.9536], ["O", 0.1276, 0.0626, 0.6971], ["Hf", 0.9669, 0.0757, 0.6764], ["O", 0.0473, 0.2178, 0.6631], ["Hf", 0.0239, 0.8379, 0.6252], ["Hf", 0.3975, 0.8746, 0.5484], ["O", 0.3114, 0.5632, 0.9587], ["O", 0.7333, 0.2704, 0.5955], ["O", 0.8223, 0.5508, 0.6323], ["O", 0.6318, 0.3157, 0.7401], ["O", 0.8477, 0.1481, 0.64], ["O", 0.5714, 0.2468, 0.516], ["O", 0.341, 0.6911, 0.8916], ["Hf", 0.8207, 0.6215, 0.9062], ["Al", 0.0772, 0.2375, 0.5407], ["Hf", 0.0754, 0.5527, 0.6572], ["O", 0.3234, 0.0187, 0.5739], ["Hf", 0.1717, 0.2206, 0.7124], ["O", 0.1639, 0.9032, 0.647], ["Al", 0.6662, 0.4438, 0.7597], ["O", 0.2645, 0.3596, 0.7427], ["Hf", 0.6157, 0.122, 0.5586], ["Al", 0.2848, 0.3367, 0.7955], ["O", 0.9073, 0.736, 0.94], ["Al", 0.5948, 0.8228, 0.9138], ["Hf", 0.9239, 0.3809, 0.739], ["O", 0.0695, 0.4316, 0.6157], ["O", 0.1366, 0.6052, 0.4982], ["O", 0.809, 0.7153, 0.5223], ["O", 0.455, 0.614, 0.6177], ["O", 0.7578, 0.2979, 0.9195], ["O", 0.7153, 0.9083, 0.6459], ["O", 0.1559, 0.8148, 0.9176], ["Hf", 0.9105, 0.3494, 0.9241], ["O", 0.8398, 0.4588, 0.5594], ["O", 0.509, 0.522, 0.9201], ["Al", 0.9093, 0.812, 0.7265], ["O", 0.937, 0.4917, 0.8963], ["O", 0.5409, 0.8861, 0.8685], ["Al", 0.6884, 0.8022, 0.6819], ["O", 0.6659, 0.1299, 0.9795], ["O", 0.2722, 0.767, 0.5313], ["O", 0.1682, 0.538, 0.8705], ["O", 0.1442, 0.1766, 0.4958], ["O", 0.8943, 0.3847, 0.9873], ["O", 0.4686, 0.2052, 0.584], ["O", 0.1782, 0.2618, 0.8211], ["O", 0.6069, 0.6048, 0.4961], ["Al", 0.3178, 0.169, 0.577], ["O", 0.78, 0.9084, 0.8545], ["O", 0.3052, 0.9256, 0.7026], ["O", 0.219, 0.3324, 0.665], ["O", 0.679, 0.599, 0.5785], ["O", 0.0811, 0.0336, 0.9712], ["O", 0.0435, 0.0983, 0.8067], ["O", 0.9795, 0.94, 0.8995], ["Al", 0.4747, 0.333, 0.5429], ["O", 0.3832, 0.8921, 0.4852], ["O", 0.1027, 0.9335, 0.7593], ["O", 0.6114, 0.5196, 0.7166], ["O", 0.2101, 0.7868, 0.8331], ["O", 0.6265, 0.1321, 0.8905], ["O", 0.5297, 0.0023, 0.5308], ["O", 0.6705, 0.9302, 0.9385], ["O", 0.5006, 0.0528, 0.8249], ["O", 0.7179, 0.7489, 0.9038], ["O", 0.5594, 0.4201, 0.5774], ["O", 0.8596, 0.7919, 0.6033], ["O", 0.644, 0.6745, 0.6639], ["O", 0.9859, 0.115, 0.5354], ["Al", 0.5072, 0.2206, 0.896], ["O", 0.8593, 0.9016, 0.7665], ["O", 0.2051, 0.544, 0.6974], ["O", 0.3027, 0.0374, 0.8194], ["O", 0.7592, 0.1773, 0.5254], ["O", 0.1294, 0.6136, 0.8001], ["O", 0.1608, 0.7663, 0.7235], ["O", 0.0687, 0.808, 0.5683], ["O", 0.804, 0.7362, 0.7034], ["O", 0.3273, 0.1425, 0.6361], ["Hf", 0.8307, 0.8883, 0.919], ["Al", 0.4746, 0.1577, 0.6388], ["O", 0.3014, 0.0713, 0.9555], ["O", 0.6165, 0.1066, 0.6246], ["O", 0.9539, 0.723, 0.7665], ["O", 0.6952, 0.5388, 0.8714], ["O", 0.2126, 0.6314, 0.6088], ["Al", 0.4139, 0.9382, 0.8392], ["O", 0.5042, 0.722, 0.7317], ["O", 0.1531, 0.0651, 0.885], ["Al", 0.5596, 0.379, 0.6952], ["O", 0.4309, 0.4578, 0.6901], ["Al", 0.8089, 0.9252, 0.6058], ["O", 0.0538, 0.28, 0.7471], ["Al", 0.6221, 0.6033, 0.8296], ["Al", 0.2971, 0.8118, 0.9194], ["Hf", 0.7128, 0.4383, 0.5977], ["O", 0.8406, 0.0758, 0.9255], ["Al", 0.1899, 0.1165, 0.8054], ["O", 0.0003, 0.5856, 0.5691], ["Al", 0.4052, 0.1249, 0.79], ["O", 0.3836, 0.1687, 0.8856], ["O", 0.4871, 0.6534, 0.8263], ["Hf", 0.1226, 0.9009, 0.8701], ["O", 0.7153, 0.0864, 0.7995], ["O", 0.5026, 0.7407, 0.9448], ["Al", 0.9808, 0.4328, 0.5692], ["O", 0.9583, 0.4987, 0.6964], ["O", 0.7126, 0.6969, 0.8071], ["O", 0.6914, 0.1063, 0.6998], ["O", 0.1797, 0.2279, 0.5818], ["O", 0.5348, 0.2588, 0.6684], ["O", 0.2596, 0.1527, 0.7592]]}, "structure_after_r2scan": {"lattice_angstrom": [[12.272, 0.0, 0.0], [0.0, 12.272, 0.0], [0.0, 0.0, 32.281]], "sites_fractional": [["Ga", 0.0202, 0.0682, 0.479], ["Ga", 0.2636, 0.2349, 0.4769], ["Ga", 0.0522, 0.4795, 0.4774], ["Ga", 0.2636, 0.7817, 0.4706], ["Ga", 0.4952, 0.9721, 0.4713], ["Ga", 0.6918, 0.2524, 0.4822], ["Ga", 0.4965, 0.5147, 0.4662], ["Ga", 0.7169, 0.6848, 0.4766], ["Sb", 0.1505, 0.3626, 0.4235], ["Sb", 0.3859, 0.1176, 0.4277], ["Sb", 0.1093, 0.8925, 0.4337], ["Sb", 0.3659, 0.6375, 0.4243], ["Sb", 0.6196, 0.382, 0.424], ["Sb", 0.8613, 0.1445, 0.4308], ["Sb", 0.6409, 0.8587, 0.4309], ["Sb", 0.8834, 0.599, 0.4336], ["Ga", 0.999, 0.2494, 0.3807], ["Ga", 0.2463, 0.9981, 0.3818], ["Ga", 0.9928, 0.7465, 0.385], ["Ga", 0.2528, 0.504, 0.3778], ["Ga", 0.4985, 0.2475, 0.3791], ["Ga", 0.7558, 0.0004, 0.3825], ["Ga", 0.5043, 0.7548, 0.3801], ["Ga", 0.7581, 0.5029, 0.3793], ["Sb", 0.125, 0.125, 0.3326], ["Sb", 0.375, 0.375, 0.3326], ["Sb", 0.125, 0.625, 0.3326], ["Sb", 0.375, 0.875, 0.3326], ["Sb", 0.625, 0.125, 0.3326], ["Sb", 0.875, 0.375, 0.3326], ["Sb", 0.625, 0.625, 0.3326], ["Sb", 0.875, 0.875, 0.3326], ["Ga", 0.0, 0.0, 0.2851], ["Ga", 0.25, 0.25, 0.2851], ["Ga", 0.0, 0.5, 0.2851], ["Ga", 0.25, 0.75, 0.2851], ["Ga", 0.5, 0.0, 0.2851], ["Ga", 0.75, 0.25, 0.2851], ["Ga", 0.5, 0.5, 0.2851], ["Ga", 0.75, 0.75, 0.2851], ["Sb", 0.125, 0.375, 0.2376], ["Sb", 0.375, 0.125, 0.2376], ["Sb", 0.125, 0.875, 0.2376], ["Sb", 0.375, 0.625, 0.2376], ["Sb", 0.625, 0.375, 0.2376], ["Sb", 0.875, 0.125, 0.2376], ["Sb", 0.625, 0.875, 0.2376], ["Sb", 0.875, 0.625, 0.2376], ["Ga", 0.0, 0.25, 0.1901], ["Ga", 0.25, 0.0, 0.1901], ["Ga", 0.0, 0.75, 0.1901], ["Ga", 0.25, 0.5, 0.1901], ["Ga", 0.5, 0.25, 0.1901], ["Ga", 0.75, 0.0, 0.1901], ["Ga", 0.5, 0.75, 0.1901], ["Ga", 0.75, 0.5, 0.1901], ["Sb", 0.125, 0.125, 0.1426], ["Sb", 0.375, 0.375, 0.1426], ["Sb", 0.125, 0.625, 0.1426], ["Sb", 0.375, 0.875, 0.1426], ["Sb", 0.625, 0.125, 0.1426], ["Sb", 0.875, 0.375, 0.1426], ["Sb", 0.625, 0.625, 0.1426], ["Sb", 0.875, 0.875, 0.1426], ["Ga", 0.0045, 0.9951, 0.0947], ["Ga", 0.2633, 0.2424, 0.0923], ["Ga", 0.0006, 0.5042, 0.0941], ["Ga", 0.2403, 0.7559, 0.0949], ["Ga", 0.4892, 0.0101, 0.0946], ["Ga", 0.7485, 0.2506, 0.0961], ["Ga", 0.5061, 0.4959, 0.0956], ["Ga", 0.7392, 0.7534, 0.0935], ["Sb", 0.1322, 0.3776, 0.0473], ["Sb", 0.3652, 0.1082, 0.0392], ["Sb", 0.1025, 0.8604, 0.0422], ["Sb", 0.386, 0.6397, 0.0533], ["Sb", 0.6208, 0.3634, 0.0454], ["Sb", 0.8757, 0.1237, 0.0515], ["Sb", 0.6018, 0.8774, 0.0459], ["Sb", 0.8646, 0.6265, 0.046], ["Ga", 0.9819, 0.2677, 0.0076], ["Ga", 0.1981, 0.9703, 0.9842], ["Ga", 0.922, 0.7808, 0.992], ["Ga", 0.2594, 0.5191, 0.0099], ["Ga", 0.5323, 0.205, 0.9972], ["Ga", 0.7394, 0.005, 0.0078], ["Ga", 0.4401, 0.7908, 0.996], ["Ga", 0.7725, 0.4686, 0.0046], ["O", 0.523, 0.2702, 0.9445], ["O", 0.9694, 0.4109, 0.8052], ["O", 0.2939, 0.6451, 0.7679], ["O", 0.4374, 0.4633, 0.516], ["Al", 0.322, 0.6843, 0.621], ["O", 0.3419, 0.824, 0.6088], ["O", 0.5151, 0.3379, 0.8695], ["O", 0.8831, 0.0758, 0.7322], ["O", 0.4803, 0.7426, 0.5488], ["O", 0.455, 0.9989, 0.6604], ["O", 0.9636, 0.2707, 0.581], ["O", 0.8222, 0.8962, 0.9799], ["O", 0.774, 0.4767, 0.7482], ["Al", 0.133, 0.9051, 0.7062], ["O", 0.8843, 0.6465, 0.8519], ["Hf", 0.8504, 0.1454, 0.5741], ["Hf", 0.6057, 0.4156, 0.9164], ["O", 0.8356, 0.2565, 0.7852], ["Al", 0.7018, 0.1431, 0.9283], ["Hf", 0.734, 0.1561, 0.7521], ["Al", 0.0945, 0.2849, 0.6229], ["O", 0.4032, 0.8479, 0.7862], ["O", 0.5862, 0.8835, 0.7053], ["Al", 0.2699, 0.4153, 0.6949], ["Hf", 0.2555, 0.6007, 0.837], ["Al", 0.6035, 0.9941, 0.6665], ["Hf", 0.4322, 0.9128, 0.7276], ["Hf", 0.0055, 0.5311, 0.844], ["O", 0.6645, 0.3981, 0.6594], ["Hf", 0.1276, 0.6669, 0.5507], ["Hf", 0.0905, 0.7543, 0.7829], ["Al", 0.2761, 0.0569, 0.8993], ["Hf", 0.9818, 0.249, 0.8172], ["O", 0.4432, 0.0579, 0.7453], ["O", 0.3127, 0.8385, 0.9709], ["O", 0.7337, 0.5006, 0.9488], ["Hf", 0.8287, 0.6362, 0.573], ["Hf", 0.6247, 0.9969, 0.8497], ["Hf", 0.698, 0.2227, 0.6576], ["Hf", 0.2946, 0.9652, 0.6372], ["Hf", 0.4805, 0.605, 0.6816], ["Al", 0.9548, 0.9898, 0.769], ["O", 0.9637, 0.8865, 0.6894], ["O", 0.8079, 0.2726, 0.7036], ["Hf", 0.5171, 0.586, 0.5555], ["Al", 0.454, 0.3771, 0.8229], ["Al", 0.4232, 0.7053, 0.7791], ["O", 0.3207, 0.4393, 0.82], ["O", 0.9227, 0.9758, 0.6159], ["O", 0.3294, 0.6796, 0.676], ["O", 0.0375, 0.376, 0.5219], ["O", 0.3304, 0.2575, 0.5285], ["O", 0.5661, 0.4576, 0.8027], ["O", 0.3112, 0.9141, 0.8843], ["O", 0.9449, 0.234, 0.8761], ["O", 0.9923, 0.8253, 0.827], ["Al", 0.3985, 0.611, 0.9322], ["O", 0.7404, 0.0121, 0.5703], ["Hf", 0.9946, 0.0822, 0.9192], ["O", 0.3979, 0.2562, 0.7999], ["Hf", 0.8259, 0.7698, 0.8123], ["Hf", 0.7545, 0.5562, 0.6887], ["O", 0.0048, 0.6846, 0.6506], ["Al", 0.2397, 0.6565, 0.7172], ["O", 0.9973, 0.231, 0.952], ["O", 0.1044, 0.0522, 0.7012], ["Hf", 0.9486, 0.0636, 0.6739], ["O", 0.0328, 0.2021, 0.6605], ["Hf", 0.0075, 0.8288, 0.6226], ["Hf", 0.3831, 0.8689, 0.5467], ["O", 0.2858, 0.5706, 0.9607], ["O", 0.7169, 0.2598, 0.5947], ["O", 0.8084, 0.5397, 0.6321], ["O", 0.6113, 0.3016, 0.7394], ["O", 0.8299, 0.1375, 0.639], ["O", 0.5603, 0.2406, 0.5147], ["O", 0.326, 0.6759, 0.8914], ["Hf", 0.7983, 0.6092, 0.9059], ["Al", 0.0636, 0.2304, 0.5388], ["Hf", 0.0498, 0.5388, 0.658], ["O", 0.3075, 0.0124, 0.5721], ["Hf", 0.1517, 0.2108, 0.712], ["O", 0.1423, 0.9032, 0.6456], ["Al", 0.6432, 0.4307, 0.7592], ["O", 0.245, 0.3488, 0.7409], ["Hf", 0.6019, 0.1153, 0.5576], ["Al", 0.2625, 0.3158, 0.7934], ["O", 0.8847, 0.7274, 0.9382], ["Al", 0.5732, 0.81, 0.9071], ["Hf", 0.8995, 0.3669, 0.7391], ["O", 0.0504, 0.4238, 0.6146], ["O", 0.1277, 0.5962, 0.4957], ["O", 0.7953, 0.7104, 0.5227], ["O", 0.4425, 0.6058, 0.6157], ["O", 0.7366, 0.2855, 0.9214], ["O", 0.6977, 0.897, 0.6442], ["O", 0.142, 0.8052, 0.9182], ["Hf", 0.8896, 0.3348, 0.924], ["O", 0.8246, 0.4486, 0.5587], ["O", 0.492, 0.5089, 0.9329], ["Al", 0.8951, 0.7984, 0.7246], ["O", 0.9166, 0.4766, 0.8969], ["O", 0.5171, 0.8606, 0.8606], ["Al", 0.6724, 0.7898, 0.6801], ["O", 0.6554, 0.1153, 0.9796], ["O", 0.2559, 0.7652, 0.5287], ["O", 0.1468, 0.5286, 0.8722], ["O", 0.1332, 0.1702, 0.4943], ["O", 0.8845, 0.376, 0.9866], ["O", 0.4541, 0.1961, 0.5827], ["O", 0.1528, 0.2502, 0.8221], ["O", 0.5973, 0.6019, 0.4951], ["Al", 0.3032, 0.1628, 0.5755], ["O", 0.7656, 0.8896, 0.8497], ["O", 0.2846, 0.9167, 0.701], ["O", 0.1965, 0.3231, 0.6639], ["O", 0.6653, 0.5889, 0.5776], ["O", 0.0572, 0.0185, 0.9671], ["O", 0.0193, 0.0847, 0.8038], ["O", 0.9597, 0.9282, 0.8963], ["Al", 0.462, 0.3267, 0.5407], ["O", 0.373, 0.8874, 0.4835], ["O", 0.0768, 0.9152, 0.7595], ["O", 0.5886, 0.5054, 0.7162], ["O", 0.1983, 0.7705, 0.8319], ["O", 0.6051, 0.1292, 0.8875], ["O", 0.5167, 0.9952, 0.5302], ["O", 0.6461, 0.9336, 0.9174], ["O", 0.4804, 0.0374, 0.8249], ["O", 0.6965, 0.7362, 0.9042], ["O", 0.5442, 0.4112, 0.5763], ["O", 0.8437, 0.7815, 0.603], ["O", 0.6269, 0.661, 0.6637], ["O", 0.9739, 0.1078, 0.5335], ["Al", 0.4848, 0.2119, 0.8956], ["O", 0.8481, 0.888, 0.7654], ["O", 0.1838, 0.5338, 0.6954], ["O", 0.2826, 0.0223, 0.8178], ["O", 0.7479, 0.1696, 0.5244], ["O", 0.1068, 0.5962, 0.801], ["O", 0.1417, 0.7564, 0.7206], ["O", 0.0525, 0.8003, 0.5663], ["O", 0.7878, 0.7243, 0.7018], ["O", 0.3107, 0.1346, 0.6347], ["Hf", 0.8066, 0.8816, 0.915], ["Al", 0.4579, 0.1468, 0.6371], ["O", 0.2739, 0.0596, 0.9521], ["O", 0.5986, 0.0942, 0.6231], ["O", 0.9381, 0.7051, 0.7628], ["O", 0.6641, 0.5287, 0.8731], ["O", 0.2038, 0.6227, 0.6028], ["Al", 0.3927, 0.9213, 0.836], ["O", 0.4809, 0.7077, 0.7299], ["O", 0.1343, 0.0513, 0.8788], ["Al", 0.5392, 0.3678, 0.6939], ["O", 0.4101, 0.4455, 0.6879], ["Al", 0.791, 0.9141, 0.6038], ["O", 0.0321, 0.2696, 0.7454], ["Al", 0.5993, 0.5894, 0.8284], ["Al", 0.284, 0.7993, 0.9185], ["Hf", 0.6973, 0.4283, 0.5969], ["O", 0.8222, 0.0659, 0.9224], ["Al", 0.167, 0.1035, 0.8084], ["O", 0.9854, 0.5768, 0.5653], ["Al", 0.3855, 0.1111, 0.7903], ["O", 0.3623, 0.1583, 0.8841], ["O", 0.4624, 0.6362, 0.8238], ["Hf", 0.1033, 0.8808, 0.8691], ["O", 0.6931, 0.0707, 0.7997], ["O", 0.4843, 0.7369, 0.9421], ["Al", 0.966, 0.425, 0.5671], ["O", 0.9339, 0.488, 0.6969], ["O", 0.6923, 0.6791, 0.8054], ["O", 0.6691, 0.094, 0.6985], ["O", 0.1655, 0.2216, 0.5801], ["O", 0.5183, 0.2479, 0.6668], ["O", 0.237, 0.1501, 0.7622]]}, "definitions": "The barrier for holes is the channel's valence edge less the insulator's, and that for electrons is the insulator's conduction edge less the channel's. By our own rule, the glass's valence edge passes over one filled level for every 20 anions, which in oxides usually puts it 0.2 to 0.7 eV under the highest, and with nitrogen can put it further. Its conduction edge passes over up to as many empty levels that are spread over fewer than ten atoms.", "run_times": ["r²SCAN and HSE06 on the channel's crystal in our DFT code (8 atoms): 64 s on 16 vCPUs (AMD EPYC).", "melt, quench and vibrations of the glass with PET-MAD, 6 runs (110 atoms): 1,183 to 3,055 s each on 4 vCPUs (AMD EPYC, Intel Xeon).", "r²SCAN relaxation of the glass in our DFT code, 6 runs (110 atoms): 103 to 421 s each on 16 vCPUs (AMD EPYC, Intel Xeon).", "levels of the glass in our DFT code, once with HSE06 and twice with dielectric-dependent PBE0, 6 runs (110 atoms): 289 to 497 s each on 16 vCPUs (AMD EPYC).", "melt and quench of the insulator on the channel with PET-MAD, 10 runs (265 atoms): 516 to 1,347 s each on 16 vCPUs (AMD EPYC, Intel Xeon).", "r²SCAN relaxation of the stack in our DFT code, 10 runs (265 atoms): 370 to 1,816 s each on 16 vCPUs (AMD EPYC, Intel Xeon)."]}